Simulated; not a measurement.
{"subject": "rutile GeO₂ with F on 1.04% of the O sites (7.5×10²⁰ cm⁻³)", "series": ["Dopants on 1.04% of the O sites of rutile GeO₂ (7.5×10²⁰ cm⁻³)", "F on O in rutile GeO₂"], "host": {"name": "rutile GeO₂", "space_group": "P4_2/mnm", "conventional_vectors_ang": {"a": [4.412, 0.0, 0.0], "b": [0.0, 4.412, 0.0], "c": [0.0, 0.0, 2.87]}, "about": "Its lattice was relaxed beforehand in our DFT code, with r²SCAN.", "conduction_edge_at": "Γ", "valence_edge_at": "Γ"}, "cell": {"about": "One neutral dopant in a periodic cell with the undoped lattice, so the dopants form an ordered array, all of them substitutional, with no pairs, clusters or compensating defects. It doesn't show whether so much can be dissolved, or how much of it would be active in a real sample. In particular, one neutral dopant can't form a negative DX centre by taking another's electron.", "formula": "Ge48O95F", "nearest_dopants_apart_ang": 12.3, "vectors_ang": [[8.823, 0.0, 8.61], [0.0, 8.823, 8.61], [0.0, -8.823, 8.61]]}, "structure": {"method": "r²SCAN in VASP 6.6.1 (our patched build), on a k-mesh of 3×3×3, through Γ, with our own optimiser. PBEsol first relaxed 6 starts with no symmetry in a cell of 72 atoms: the dopant on its site, with its neighbours moved out or in, with a bond broken in either of two ways, and shaken. r²SCAN then relaxed the lowest few there, each with the symmetry that it nearly had, and the best once more with no symmetry and a bond stretched. The lowest, and up to three others that might be lower at this concentration, were then relaxed in this cell. A form with less symmetry is taken only if it's lower by about 0.03 eV. In r²SCAN, a dopant whose valence differs from the replaced atom's began with a moment, and unless one is given lost it, or was lower without it. A hybrid's own relaxation, which wasn't run, might trap a carrier that this leaves free.", "site": "O site, beside 3 Ge", "point_group": "mm2", "keeps_the_site's_symmetry": true, "dopant's_move_ang": 0.02, "bonds_ang": ["Ge 2.022", "Ge 2.022", "Ge 2.057"], "the_replaced_atom's_bonds_ang": ["Ge 1.878", "Ge 1.878", "Ge 1.908"], "atoms_near_the_dopant_ang": ["F 0.000 0.000 0.000", "Ge 0.946 0.946 1.516", "Ge 0.946 0.946 -1.516", "Ge -1.455 -1.455 0.000", "O 1.708 1.708 0.000", "O -0.476 -2.175 -1.412", "O -0.476 -2.175 1.412", "O -2.175 -0.476 -1.412", "O -2.175 -0.476 1.412", "O -0.462 2.191 1.428", "O 2.191 -0.462 1.428", "O -0.462 2.191 -1.428", "O 2.191 -0.462 -1.428", "O 0.029 0.029 2.865", "O 0.029 0.029 -2.865", "O 1.729 -2.675 0.000", "O -2.675 1.729 0.000", "Ge -1.331 3.078 0.000", "Ge 3.078 -1.331 0.000", "Ge -1.329 -1.329 2.867", "Ge -1.329 -1.329 -2.867", "O 1.754 1.754 2.924", "O 1.754 1.754 -2.924", "O -2.730 -2.730 0.000", "Ge 0.876 -3.544 -1.432", "Ge 0.876 -3.544 1.432", "Ge -3.544 0.876 -1.432", "Ge -3.544 0.876 1.432"]}, "lattice_strain": {"method": "r²SCAN in VASP 6.6.1 (our patched build): the doped cell's stress, less the undoped cell's and corrected for the plane waves' cutoff and the forces left on its atoms, over the host's stiffness. This is the strain that would free the cell, to first order, averaged over the dopant's orientations. It includes the free carriers' own effect. The bands below are at the undoped lattice, and the gap's further change is the undoped host's under this strain, in r²SCAN.", "known_error": "Against measured lattices, for 17 dopants in Si, Ge, diamond, GaAs, GaSb and two oxides, the median error in the strain over the dopants' density was 0.25 Å³, or 9%, with every sign right, which passed our check. In those oxides, Nb's in SrTiO₃ was 1% too large, and Sn's in In₂O₃ 37% too small. It has no layered host.", "mean_linear_strain_percent": 0.226, "by_axis_percent": {"across c": 0.199, "along c": 0.279}, "linear_strain_over_the_dopants'_density_ang3": 3.02, "gap's_further_change_eV": -0.097}, "bands": {"method": "Each method is a self-consistent run in VASP 6.6.1 (our patched build) on the structure above, with a Gaussian smearing of 0.08 eV and no spin–orbit coupling. Our own script unfolds its orbitals by projecting them on the host's Bloch states. A doped cell's band edge is where most of the weight of the host's edge state has gone, so the dopant's own states may lie in the gap beyond it. Where the dopant splits degenerate states, an edge or valley is the mean of those that fold onto one k-point of the cell. Changes are from the same cell with no dopant, and an edge's own shift is against the mean potential at the cores of the host's atoms beyond the dopant's neighbours. A share on an atom is that of the weight within all the atoms' spheres. Carriers count as free where over half of their orbital (or 35%, if that gives a whole number of them) lies on the host's few states nearest the edge, or nearly all on its nearest dozen, and the edge itself holds some. Two filled orbitals that share one such state evenly count as one. The plane waves reach 430 eV, with the PAW files F, Ge_d_GW and O_GW. The undoped host's Fermi surface for that many carriers comes from fine k-meshes of its primitive cell, in the same method, at 0 K, and gives the rigid bands' values. The unfolded band's shift and slope at one pair of k-points then give the values with the dopant, and those with the same carriers in a uniform background in its place. Those points lie away from the array's Bragg planes, on HSE06's surface for the nearest of 0.5, 1, 2 or 3 carriers in the cell. An ordered array also slows an orbital just by mixing in the host's states that it folds nearby, as a random alloy wouldn't. So the slope is divided by that which the same mixture of up to 14 of the nearest would have in the rigid bands. The Fermi level and the edges keep the array's repulsion between those states, except among nearly level ones, whose mean is taken. The optical mass is ne²/ε₀ωp², with ωp unscreened, so a measured plasma edge lies lower by about √ε∞. It has no enhancement by phonons. None of these functionals has the carriers' dynamical screening, which narrows a real doped crystal's gap, and only the hybrid has part of their exchange. The absorption edge is the lowest vertical transition that the carriers don't block, whether or not it's allowed, with no excitons or band tails. The band that holds no carriers is taken to shift as its edge does. The array folds host states near the conduction edge onto each other, and the dopant's self-consistent potential mixes them. The scattering potential is the root-mean-square matrix element between those that first become nearly level, about 1.07 eV from the edge and 0.62 Å⁻¹ apart, times the cell's volume. Where a second band is nearly level at the same wavevector, the mean includes the element with it too, which may be zero by symmetry. In the Born approximation the rate of scattering between them goes as its square. It isn't a mobility, and says nothing of scattering between other states. It's left out where the dopant mixes them strongly with further levels.", "known_error": "The masses missed our check against measured plasma energies: for 10 pairs of host and dopant, HSE06's median error was 32%, and the meta-GGAs' 19 to 34%. In HSE06, Mo in In₂O₃ got no mass, and counts as a miss. P in Ge was within 1%, Sn in In₂O₃ about 10% too light, C in GaAs 45% too heavy, and Nb in SrTiO₃ 65% too light. Two labs' masses for Al in ZnO themselves differ by a factor of 1.8. The rise of the absorption edge, or of the Fermi level over the valence edge, missed our check: for 10 donors in oxides and GaN, HSE06's was always above the measured one, by a median of 0.24 eV, or 82%, and the meta-GGAs' by 0.23 to 0.29 eV. It had the right order in 39 of the 41 pairs of one lab's samples that differ by over 0.05 eV. The gap's narrowing by carriers missed our check: for Si in β-Ga₂O₃ and Zn in GaAs, HSE06 gave only about 12% of that inferred from measurements, and the meta-GGAs about 5%. In our tests on F in ZnO and Al in Si, a cutoff of 620 eV with finer grids moved the meta-GGAs' change of gap, Fermi level and mass by at most 1%. For Al in 54 atoms of Si, a finer k-mesh moved HSE06's by 3%, 1% and under 1%. The array's shape matters. For 147 dopants in two shapes of cell, scaled to one concentration, r²SCAN's change of gap differed by a median of 0.012 eV (28% of it), and for one in ten by over 0.04 eV, or more than its own size. Between two shapes of cell, for 120 donors and acceptors in r²SCAN, the dopant's effect on the Fermi level differed by a median of 0.006 eV (2% of its depth), and for one in ten by over 0.04 eV (9%). Its effect on the mass differed by under 4% of the mass for nine in ten.", "r²SCAN, a meta-GGA": {"k_mesh": "3×3×3, through Γ", "spin": "It was run without spin.", "outcome": "Each dopant gives 1 free electron to the host's conduction band, or 7.5×10²⁰ cm⁻³.", "undoped_gap_eV": 2.453, "gap_change_eV": -0.04, "conduction_edge": {"shift_eV": -0.067, "weight_kept_percent": 99, "on_the_dopant_percent": 0.3}, "valence_edge": {"shift_eV": -0.027, "weight_kept_percent": 98, "on_the_dopant_percent": 0.1}, "free_electrons": {"with_the_dopant": {"fermi_level_above_the_conduction_edge_eV": 0.888, "fermi_level_above_the_valence_edge_eV": 3.3, "absorption_edge's_rise_eV": 0.994, "optical_mass_in_electron_masses": 0.414, "unscreened_plasma_energy_eV": 1.58}, "undoped_in_a_uniform_background": {"gap_change_eV": 0.001, "fermi_level_above_the_conduction_edge_eV": 0.897, "absorption_edge's_rise_eV": 1.046, "optical_mass_in_electron_masses": 0.412, "unscreened_plasma_energy_eV": 1.58}, "undoped_with_rigid_bands": {"fermi_level_above_the_conduction_edge_eV": 0.896, "absorption_edge's_rise_eV": 1.043, "optical_mass_in_electron_masses": 0.412, "optical_mass_by_axis": {"across c": 0.447, "along c": 0.356}, "unscreened_plasma_energy_eV": 1.58, "states_at_the_fermi_level_per_eV_cm3": 1.5e+21}, "rigid_bands'_change_with_spin_orbit_coupling": {"fermi_level's_depth_eV": 0.0, "optical_mass_percent": 0}}, "band_at_the_fermi_surface": {"slope_over_the_undoped_band's": 1.0, "with_only_the_seven_nearest_put_down_to_the_array": 0.99, "with_the_array's_own_slowing": 0.98, "weight_kept_percent": 98, "on_the_dopant_percent": 0.4, "on_the_replaced_atom_when_undoped_percent": 0.5}, "scattering_potential_for_electrons_eV_ang3": 65.0}, "TASK, a meta-GGA made for band gaps": {"k_mesh": "3×3×3, through Γ", "spin": "It was run without spin.", "outcome": "Each dopant gives 1 free electron to the host's conduction band, or 7.5×10²⁰ cm⁻³.", "undoped_gap_eV": 3.378, "gap_change_eV": -0.045, "conduction_edge": {"shift_eV": -0.072, "weight_kept_percent": 99, "on_the_dopant_percent": 0.3}, "valence_edge": {"shift_eV": -0.027, "weight_kept_percent": 98, "on_the_dopant_percent": 0.1}, "free_electrons": {"with_the_dopant": {"fermi_level_above_the_conduction_edge_eV": 0.825, "fermi_level_above_the_valence_edge_eV": 4.159, "absorption_edge's_rise_eV": 0.932, "optical_mass_in_electron_masses": 0.429, "unscreened_plasma_energy_eV": 1.55}, "undoped_in_a_uniform_background": {"gap_change_eV": -0.006, "fermi_level_above_the_conduction_edge_eV": 0.836, "absorption_edge's_rise_eV": 0.982, "optical_mass_in_electron_masses": 0.426, "unscreened_plasma_energy_eV": 1.55}, "undoped_with_rigid_bands": {"fermi_level_above_the_conduction_edge_eV": 0.834, "absorption_edge's_rise_eV": 0.986, "optical_mass_in_electron_masses": 0.427, "optical_mass_by_axis": {"across c": 0.459, "along c": 0.375}, "unscreened_plasma_energy_eV": 1.55, "states_at_the_fermi_level_per_eV_cm3": 1.6e+21}}, "band_at_the_fermi_surface": {"slope_over_the_undoped_band's": 1.0, "with_only_the_seven_nearest_put_down_to_the_array": 0.99, "with_the_array's_own_slowing": 0.98, "weight_kept_percent": 98, "on_the_dopant_percent": 0.4, "on_the_replaced_atom_when_undoped_percent": 0.4}, "scattering_potential_for_electrons_eV_ang3": 68.0}, "LAK, a meta-GGA made for gaps and bonding": {"k_mesh": "3×3×3, through Γ", "spin": "It was run without spin.", "outcome": "Each dopant gives 1 free electron to the host's conduction band, or 7.5×10²⁰ cm⁻³.", "undoped_gap_eV": 2.869, "gap_change_eV": -0.044, "conduction_edge": {"shift_eV": -0.07, "weight_kept_percent": 99, "on_the_dopant_percent": 0.3}, "valence_edge": {"shift_eV": -0.026, "weight_kept_percent": 98, "on_the_dopant_percent": 0.1}, "free_electrons": {"with_the_dopant": {"fermi_level_above_the_conduction_edge_eV": 0.864, "fermi_level_above_the_valence_edge_eV": 3.689, "absorption_edge's_rise_eV": 0.968, "optical_mass_in_electron_masses": 0.417, "unscreened_plasma_energy_eV": 1.57}, "undoped_in_a_uniform_background": {"gap_change_eV": 0.003, "fermi_level_above_the_conduction_edge_eV": 0.874, "absorption_edge's_rise_eV": 1.025, "optical_mass_in_electron_masses": 0.414, "unscreened_plasma_energy_eV": 1.58}, "undoped_with_rigid_bands": {"fermi_level_above_the_conduction_edge_eV": 0.874, "absorption_edge's_rise_eV": 1.022, "optical_mass_in_electron_masses": 0.415, "optical_mass_by_axis": {"across c": 0.449, "along c": 0.36}, "unscreened_plasma_energy_eV": 1.57, "states_at_the_fermi_level_per_eV_cm3": 1.6e+21}}, "band_at_the_fermi_surface": {"slope_over_the_undoped_band's": 0.99, "with_only_the_seven_nearest_put_down_to_the_array": 0.99, "with_the_array's_own_slowing": 0.98, "weight_kept_percent": 98, "on_the_dopant_percent": 0.4, "on_the_replaced_atom_when_undoped_percent": 0.4}, "scattering_potential_for_electrons_eV_ang3": 71.0}, "no_result": {"HSE06": "It wasn't run in this cell."}, "agreement": "The methods agree on the number of free carriers. At the undoped lattice the gap narrows in r²SCAN, TASK and LAK. Against the rigid bands', the optical mass changes by no more than 8% in r²SCAN, TASK and LAK."}, "run_times": ["PBEsol relaxation of a doped cell in VASP, 6 runs (72 atoms): 393 to 658 s each on 8 vCPUs (AMD EPYC, Intel Xeon).", "r²SCAN relaxation of a doped cell in VASP, 3 runs (72 to 144 atoms): 1,212 to 4,464 s each on 32 vCPUs (AMD EPYC, Intel Xeon).", "r²SCAN bands of the doped cell in VASP (144 atoms): 2,984 s on 32 vCPUs (AMD EPYC).", "r²SCAN bands of the undoped cell in VASP (144 atoms): 1,900 s on 32 vCPUs (Intel Xeon).", "r²SCAN bands of the undoped cell with carriers in a uniform background in VASP (144 atoms): 1,897 s on 32 vCPUs (Intel Xeon).", "TASK bands of the doped cell in VASP (144 atoms): 2,235 s on 32 vCPUs (AMD EPYC).", "TASK bands of the undoped cell in VASP (144 atoms): 1,331 s on 32 vCPUs (Intel Xeon).", "TASK bands of the undoped cell with carriers in a uniform background in VASP (144 atoms): 1,499 s on 32 vCPUs (AMD EPYC).", "LAK bands of the doped cell in VASP (144 atoms): 1,272 s on 32 vCPUs (AMD EPYC).", "LAK bands of the undoped cell in VASP (144 atoms): 2,506 s on 32 vCPUs (AMD EPYC).", "LAK bands of the undoped cell with carriers in a uniform background in VASP (144 atoms): 2,001 s on 32 vCPUs (Intel Xeon).", "r²SCAN stress of the doped cell in VASP (144 atoms): 4,190 s on 32 vCPUs (AMD EPYC).", "r²SCAN stress of the undoped cell in VASP (144 atoms): 1,690 s on 32 vCPUs (Intel Xeon)."]}